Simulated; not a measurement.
{"series": "Capture at the levels of Se_O in monoclinic HfO₂", "what_changes": "the charge", "about": "These values are gathered from the members' own records, and the series may have further members that aren't given here. A pair of members is compared in the methods that have both. The methods disagree on it if two put it in opposite orders, each by more than any stated margin, and it's otherwise too close to tell if one is within that margin. Signs are counted likewise. A percentage is null where the mean size is within the margin. Agreement between methods doesn't show that they're right.", "quantities": [{"quantity": "the level above the valence band, in eV", "methods_and_checks": ["DFT, in supercells of 120 to 224 sites, with the screened hybrid HSE06, r²SCAN with 1/ε∞ of exact exchange (DD-r²SCAN), the middle-range hybrid HISS and plain r²SCAN. Each has its own band edges and its own curves, along the line between the two charges' minima. A small v is a vacancy. HSE06's levels passed their lab check, missing 55 measured ones, mostly in Si, Ge and GaN, by 0.13 eV on average (10% of the gap), while HISS's and r²SCAN's failed it. HSE06's differences within a host missed by 0.14 eV, nearly their own mean size, its only three in oxides were about 0.4 eV too shallow, and no gate oxide or silicon nitride was checked."], "members": [{"member": "(+5/+4)", "note": "It lies on site 1 of O's 2 kinds (4 Hf at a mean 2.20 Å in the crystal). +5 is never the stable charge. Its own record has further notes. In Se_O(+5), Se has left its site. In Se_O(+4), Se has left its site. It's outside the gap in r²SCAN.", "HSE06": 0.05, "HISS": 0.4, "r²SCAN": -0.5}, {"member": "(+3/+2)", "note": "It lies on site 2 of O's 2 kinds (3 Hf at a mean 2.08 Å in the crystal). +3 is never the stable charge. Its own record has further notes. In Se_O(+3), Se has left its site. In Se_O(+2), Se has left its site.", "HSE06": 1.24, "DD-r²SCAN": 1.64, "HISS": 1.67, "r²SCAN": 0.57}, {"member": "(+2/+1)", "note": "It lies on site 2 of O's 2 kinds (3 Hf at a mean 2.08 Å in the crystal). +1 is never the stable charge. Its own record has further notes. In Se_O(+2), Se has left its site. In Se_O(+1), Se has left its site.", "HSE06": 2.56, "DD-r²SCAN": 2.89, "HISS": 3.13, "r²SCAN": 1.67}, {"member": "(+1/0)", "note": "It lies on site 2 of O's 2 kinds (3 Hf at a mean 2.08 Å in the crystal). +1 is never the stable charge. Its own record has further notes. In Se_O(+1), Se has left its site.", "HSE06": 1.98, "DD-r²SCAN": 2.38, "HISS": 2.47, "r²SCAN": 1.3}, {"member": "(0/-1)", "note": "It lies on site 2 of O's 2 kinds (3 Hf at a mean 2.08 Å in the crystal). It's outside the gap in r²SCAN.", "HSE06": 5.52, "DD-r²SCAN": 6.04, "HISS": 6.28, "r²SCAN": 4.66}]}, {"quantity": "the mean of the two charges' relaxation energies, in eV", "methods_and_checks": ["DFT, in supercells of 120 to 224 sites, with the screened hybrid HSE06, r²SCAN with 1/ε∞ of exact exchange (DD-r²SCAN), the middle-range hybrid HISS and plain r²SCAN. Each has its own band edges and its own curves, along the line between the two charges' minima. A small v is a vacancy. These missed their lab check: 20 in HSE06, mostly in GaN, were too large by 0.17 eV on average (53% of their mean), as an offset and not a factor, though changes within a host were good to 28%."], "members": [{"member": "(+5/+4)", "note": "It lies on site 1 of O's 2 kinds (4 Hf at a mean 2.20 Å in the crystal). +5 is never the stable charge. Its own record has further notes. In Se_O(+5), Se has left its site. In Se_O(+4), Se has left its site. r²SCAN's rests on an extended curve.", "HSE06": 0.88, "r²SCAN": 0.69}, {"member": "(+3/+2)", "note": "It lies on site 2 of O's 2 kinds (3 Hf at a mean 2.08 Å in the crystal). +3 is never the stable charge. Its own record has further notes. In Se_O(+3), Se has left its site. In Se_O(+2), Se has left its site.", "HSE06": 1.08, "DD-r²SCAN": 1.16, "HISS": 1.24, "r²SCAN": 0.95}, {"member": "(+2/+1)", "note": "It lies on site 2 of O's 2 kinds (3 Hf at a mean 2.08 Å in the crystal). +1 is never the stable charge. Its own record has further notes. In Se_O(+2), Se has left its site. In Se_O(+1), Se has left its site.", "HSE06": 2.02, "DD-r²SCAN": 2.1, "HISS": 2.22, "r²SCAN": 1.85}, {"member": "(+1/0)", "note": "It lies on site 2 of O's 2 kinds (3 Hf at a mean 2.08 Å in the crystal). +1 is never the stable charge. Its own record has further notes. In Se_O(+1), Se has left its site.", "HSE06": 1.13, "DD-r²SCAN": 1.17, "HISS": 1.23}, {"member": "(0/-1)", "note": "It lies on site 2 of O's 2 kinds (3 Hf at a mean 2.08 Å in the crystal). HSE06's, DD-r²SCAN's, HISS's and r²SCAN's rest on an extended curve.", "HSE06": 0.8, "DD-r²SCAN": 0.86, "HISS": 0.88}]}, {"quantity": "the classical barrier to capturing an electron, in eV, where the level is in the gap and the curves give one under 2.5", "methods_and_checks": ["DFT, in supercells of 120 to 224 sites, with the screened hybrid HSE06, r²SCAN with 1/ε∞ of exact exchange (DD-r²SCAN), the middle-range hybrid HISS and plain r²SCAN. Each has its own band edges and its own curves, along the line between the two charges' minima. A small v is a vacancy. These missed their lab check: half of 16 in HSE06 were 0.12 to 2.3 eV where the measured activation energy is under 0.09, so a high one doesn't show that the real capture is slow."], "members": [{"member": "(+5/+4)", "note": "It lies on site 1 of O's 2 kinds (4 Hf at a mean 2.20 Å in the crystal). +5 is never the stable charge. Its own record has further notes. In Se_O(+5), Se has left its site. In Se_O(+4), Se has left its site. HSE06's is over 2.5."}, {"member": "(+3/+2)", "note": "It lies on site 2 of O's 2 kinds (3 Hf at a mean 2.08 Å in the crystal). +3 is never the stable charge. Its own record has further notes. In Se_O(+3), Se has left its site. In Se_O(+2), Se has left its site. HSE06's is over 2.5."}, {"member": "(+2/+1)", "note": "It lies on site 2 of O's 2 kinds (3 Hf at a mean 2.08 Å in the crystal). +1 is never the stable charge. Its own record has further notes. In Se_O(+2), Se has left its site. In Se_O(+1), Se has left its site. HSE06's, DD-r²SCAN's, HISS's and r²SCAN's rest on an extended curve."}, {"member": "(+1/0)", "note": "It lies on site 2 of O's 2 kinds (3 Hf at a mean 2.08 Å in the crystal). +1 is never the stable charge. Its own record has further notes. In Se_O(+1), Se has left its site. r²SCAN's rests on an extended curve."}, {"member": "(0/-1)", "note": "It lies on site 2 of O's 2 kinds (3 Hf at a mean 2.08 Å in the crystal). HSE06's and DD-r²SCAN's rest on an extended curve.", "DD-r²SCAN": 0.01, "HISS": 0.08}]}, {"quantity": "the classical barrier to capturing a hole, in eV, where the level is in the gap and the curves give one under 2.5", "methods_and_checks": ["DFT, in supercells of 120 to 224 sites, with the screened hybrid HSE06, r²SCAN with 1/ε∞ of exact exchange (DD-r²SCAN), the middle-range hybrid HISS and plain r²SCAN. Each has its own band edges and its own curves, along the line between the two charges' minima. A small v is a vacancy. These missed their lab check: half of 16 in HSE06 were 0.12 to 2.3 eV where the measured activation energy is under 0.09, so a high one doesn't show that the real capture is slow."], "members": [{"member": "(+5/+4)", "note": "It lies on site 1 of O's 2 kinds (4 Hf at a mean 2.20 Å in the crystal). +5 is never the stable charge. Its own record has further notes. In Se_O(+5), Se has left its site. In Se_O(+4), Se has left its site.", "DD-r²SCAN": 0.06, "HISS": 0.09}, {"member": "(+3/+2)", "note": "It lies on site 2 of O's 2 kinds (3 Hf at a mean 2.08 Å in the crystal). +3 is never the stable charge. Its own record has further notes. In Se_O(+3), Se has left its site. In Se_O(+2), Se has left its site.", "HSE06": 0.01, "DD-r²SCAN": 0.07, "HISS": 0.05, "r²SCAN": 0.04}, {"member": "(+2/+1)", "note": "It lies on site 2 of O's 2 kinds (3 Hf at a mean 2.08 Å in the crystal). +1 is never the stable charge. Its own record has further notes. In Se_O(+2), Se has left its site. In Se_O(+1), Se has left its site.", "HSE06": 0.09, "r²SCAN": 0.0}, {"member": "(+1/0)", "note": "It lies on site 2 of O's 2 kinds (3 Hf at a mean 2.08 Å in the crystal). +1 is never the stable charge. Its own record has further notes. In Se_O(+1), Se has left its site. HSE06's, DD-r²SCAN's and HISS's rest on an extended curve.", "r²SCAN": 0.06}, {"member": "(0/-1)", "note": "It lies on site 2 of O's 2 kinds (3 Hf at a mean 2.08 Å in the crystal). HSE06's is over 2.5."}]}]}